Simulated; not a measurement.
{"formula": "LaVI5O16", "space_group": "P2_1/c", "property": "an insulator's band gap by Slater's half-occupation idea, a semilocal stand-in for GW", "method": {"name": "the DFT-1/2 method, starting from the crystal as relaxed in r²SCAN", "program": "VASP 6.6.1; Quantum ESPRESSO 7.5 for the free atoms' tabulated potentials", "run_in": "PBEsol-1/2", "in_general": "Ferreira, Marques and Teles's method (2008) adds to PBEsol the change in an atom's potential on losing half an electron, cut off to give the widest gap. It is self-consistent, without spin–orbit coupling. Against Tran and Blaha's measured gaps (2017), ours average 0.3 eV too wide for 32 semiconductors (at worst 1.0), and too narrow for five wide-gap oxides (0.5), seven wide-gap halides (1.0), and copper(I) oxide and halides (0.9). Quantum ESPRESSO's atomic code gives that change in the potential, and VASP the levels. Our own scripts trim the change, add it to the PAW data, choose the shells and radii, and find the band edges.", "caveats": ["The method is poor for magnets. In our tests the gaps of Fe₂O₃, MnO and NiO lay 0.6, 1.6 and 3.3 eV under the measured ones, Cr₂O₃'s wasn't widened, and CoO's and EuO's stayed closed. Both spins have the same correction here, but Doumont, Tran and Blaha (2019) did little better on the first five with one that depends on the spin. It can also err the other way: ferromagnetic GdN got a least direct gap of 1.9 eV, for a measured optical gap of 0.9 (Trodahl et al., 2007).", "Its base functional and its rule for d shells were kept here partly because the alternatives overshot measured gaps further, and this crystal may have been among those compared."]}, "notes": ["The method is poor for magnets. In our tests the gaps of Fe₂O₃, MnO and NiO lay 0.6, 1.6 and 3.3 eV under the measured ones, Cr₂O₃'s wasn't widened, and CoO's and EuO's stayed closed. Both spins have the same correction here, but Doumont, Tran and Blaha (2019) did little better on the first five with one that depends on the spin. It can also err the other way: ferromagnetic GdN got a least direct gap of 1.9 eV, for a measured optical gap of 0.9 (Trodahl et al., 2007)."], "caution": "Some of these results are doubtful; see the notes after them.", "values": {"band_gap_in_PBEsol-1/2_in_eV": 0.91, "excess_of_the_least_direct_gap_over_the_band_gap_in_PBEsol-1/2_in_eV": 0}, "structure": {"cell": {"a": 7.521, "b": 18.117, "c": 12.679, "beta": 124.25}, "sites": [["La", "4e", 0.0128, 0.2343, 0.2591], ["V", "4e", 0.4965, 0.5009, 0.7688], ["I", "4e", 0.0238, 0.5052, 0.2424], ["I", "4e", 0.1272, 0.6296, 0.5519], ["I", "4e", 0.3176, 0.3254, 0.1004], ["I", "4e", 0.345, 0.6634, 0.0675], ["I", "4e", 0.4631, 0.1235, 0.065], ["O", "4e", 0.0004, 0.0945, 0.2038], ["O", "4e", 0.0511, 0.1763, 0.4525], ["O", "4e", 0.1004, 0.0511, 0.8786], ["O", "4e", 0.1752, 0.6598, 0.8957], ["O", "4e", 0.2044, 0.6977, 0.4786], ["O", "4e", 0.2142, 0.6819, 0.6938], ["O", "4e", 0.2544, 0.194, 0.978], ["O", "4e", 0.2685, 0.2204, 0.7082], ["O", "4e", 0.2876, 0.0774, 0.6296], ["O", "4e", 0.3082, 0.5227, 0.2967], ["O", "4e", 0.319, 0.5639, 0.0853], ["O", "4e", 0.3134, 0.5158, 0.7976], ["O", "4e", 0.3525, 0.0879, 0.1526], ["O", "4e", 0.347, 0.686, 0.3112], ["O", "4e", 0.3636, 0.5709, 0.6148], ["O", "4e", 0.3943, 0.1673, 0.41]], "relaxed_in": "r²SCAN", "starting_structure": "a measured one from the Crystallography Open Database"}, "notes_on_the_results": {"notes": ["Band gap in PBEsol-1/2, by VASP, on the structure and in the magnetic order that r²SCAN gave: 0.91 eV, direct, at a point near k = (0.4, 0, −0.65). Both edges belong to the majority spin. It began from free atoms with the ground state's moments, so a shell that has a choice of orbitals may have filled others than the ground state's. Here k is in the reciprocal axes of the conventional cell.", "In plain PBEsol, the valence top's projection on the atoms' orbitals is 81% V d and 13% O p. Half an electron was taken from V 3d.", "The radius was scanned on a coarser k-mesh, where plain PBEsol gives a gap of 0.81 eV. With V 3d's potential cut off at 1.48, 1.73 and 2.02 Å, the gap is 0.91, 0.92 and 0.88 eV, so 1.64 Å was taken, at the peak of a curve through those.", "With the correction, the projection is 76% V d and 19% O p at the valence top, and 65% V d and 27% O p at the conduction bottom. Both edges have much V d in them. The correction lowers all of a shell's orbitals alike, so the method is unreliable for such a gap.", "Band gap in r²SCAN itself, by our DFT code in the ground state: 1.56 eV, indirect, from the zone-boundary point k = (0.5, 0, −0.5) to the zone-boundary point k = (0.5, 0, 0).", "Moments within atomic spheres in PBEsol-1/2: V 0.67 μB (r²SCAN has 0.70)."], "on_the_method": {"caveats": ["Band gap in PBEsol-1/2, by VASP, on the structure and in the magnetic order that r²SCAN gave: 0.91 eV, direct, at a point near k = (0.4, 0, −0.65). Both edges belong to the majority spin. It began from free atoms with the ground state's moments, so a shell that has a choice of orbitals may have filled others than the ground state's.", "With the correction, the projection is 76% V d and 19% O p at the valence top, and 65% V d and 27% O p at the conduction bottom. Both edges have much V d in them. The correction lowers all of a shell's orbitals alike, so the method is unreliable for such a gap."]}}, "run_times": {"this_calculation": ["VASP, PBEsol-1/2 ground state and band-edge search, with the coarser runs that choose the correction (92 atoms, 6 k-points, spin-polarised): 13 h on 60 vCPUs (AMD EPYC)."]}}